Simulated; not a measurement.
{"material": "amorphous SiO₂/largely crystalline HfO₂ with an oxide layer of 50% In and 50% Nd", "family": "dipole layers between amorphous silica and largely crystalline hafnia", "design": {"dopant": "Nd", "codopant": "In", "share": 50}, "added_cations_1e14_per_cm2": {"In": 3.63, "Nd": 3.63}, "method": "Learned potentials made this structure. NEP89 quenched the two films, and PET-MAD relaxed them, and then, with every mass set to 25 u, melted the middle of the stack at 5000 K, held it at 3200 K for 4.5 ps, cooled it to 1400 K in 9 ps and then to 100 K, and relaxed it. r²SCAN in our DFT code at 500 eV (PAW, Γ point, dipole correction) then relaxed it for up to 12 steps, towards 0.12 eV/Å. Atoms tagged 0 stayed where the potentials put them, and those tagged 2 moved as one body. The undoped stacks' and crystalline oxides' values were calculated beforehand in our DFT code, with the same PAW files. A threshold shift is the vacuum step of a blank, which is the same stack with a layer of HfO₂, less this stack's. The learned potential is poor for open 4f shells, so it melted La in place of Nd, and only the DFT relaxation tells the two apart. There Nd is trivalent, with its 4f electrons held in the core, so their levels are left out of the gap.", "check_against_measurements": "This method missed its check: for six elements, differences between mean shifts were 0.32 V off, where 0.25 was allowed and predicting no change gives 0.44. That supports a large change's direction, and not its size. The other quantities are unchecked. No measured shift was compared for In. No measured shift was compared for Nd.", "limits": "There is no silicon channel, gate metal or fixed charge, and the layer was put at the interface by hand. The potentials have no explicit long-range electrostatics. PET-MAD's energies favour large dipoles more than r²SCAN's do, so it probably exaggerates differences between layers. The slab's free faces can set its gap. The melt's height is fixed by an assumed volume for each oxide, which the added thickness mostly repeats.", "note": "This is one small glass. Its step scatters from glass to glass by 0.6 to 1.2 V, depending on the layer, so only the mean of many is a prediction. A state's shares are as our DFT code divides it among the atoms, and another division would give other shares.", "caution": "Some of these results are doubtful; see the notes after them.", "zero_of_the_shifts": "The blank only adds HfO₂ to HfO₂, which should shift nothing, yet its vacuum step lies 0.26 ± 0.05 V from that of the stack with no layer, for an unknown cause. So the zero of these shifts is unsure by about that much, and those from the blank were mostly more negative than the measured ones.", "threshold_shift_of_all_cells_V": {"mean": -0.443, "standard_error": 0.072, "cells": 127, "mean_from_the_stack_with_no_layer": -0.181}, "r2SCAN": {"vacuum_step_hafnia_less_silica_eV": -0.425, "slab_gap_eV": 3.222, "highest_filled_state_shares": {"O": 0.96, "Si": 0.0, "Hf": 0.03, "In": 0.0, "Nd": 0.01}, "lowest_empty_state_shares": {"O": 0.56, "Si": 0.06, "Hf": 0.02, "In": 0.34, "Nd": 0.02}, "threshold_shift_V": -0.677, "largest_force_left_eV_per_angstrom": 0.096, "dopants": {"In": {"effective_coordination_number": 4.24, "oxygen_bond_angstrom": 2.102, "share_of_its_oxygens_on_Si": 0.5, "share_of_its_oxygens_on_Hf": 0.44}, "Nd": {"effective_coordination_number": 5.86, "oxygen_bond_angstrom": 2.378, "share_of_its_oxygens_on_Si": 0.25, "share_of_its_oxygens_on_Hf": 0.8}}, "Si_O_Si_bridges": 42, "oxygens_on_one_Si": 12, "O_O_bonds": 0}, "structure_from_the_learned_potentials": {"cell_angstrom": [10.5, 10.5, 29.0], "elements": "O Si O Si O O Si Si O Si O Si O O O O Si O O O O Si Si O O O Si O O O O O Si O O O O Si O O O O Si O O Si Si Si O O O Si O O Si O O O O O O Si Si O O O O O Si Si Si Si O O O O O Hf O Hf O Hf O O O O Hf O O O Hf O O O Hf Hf O O O O O Hf O O O Hf O O O O O Hf Hf Hf Hf Hf Hf O O Hf O O O O Hf Hf O Hf O O Hf O Hf O O O O Hf Hf Hf O O O O In O O In O O Nd Nd O O In Nd Nd O O O O In O O", "tags": "11000111100000111010100001100110101010001001010000001100100111111111110012121112111122121221121111122122122212211212212221221212222211112212121111111111111111111111", "positions_angstrom": [[1.897, 1.162, 14.401], [6.662, 2.312, 11.099], [5.775, 4.204, 5.4], [0.482, 7.724, 6.044], [7.397, 4.171, 7.41], [2.953, 4.184, 9.917], [5.636, 8.938, 10.989], [0.287, 5.311, 12.889], [6.266, 3.66, 11.941], [7.151, 4.893, 5.963], [1.87, 5.605, 8.279], [2.647, 4.184, 8.289], [4.549, 8.046, 6.301], [10.038, 4.964, 7.275], [6.911, 2.584, 9.498], [5.952, 7.309, 10.8], [6.678, 6.563, 9.545], [0.224, 9.252, 5.499], [7.922, 7.542, 9.199], [6.677, 8.81, 7.414], [5.528, 1.248, 11.341], [1.114, 0.074, 5.952], [10.056, 5.0, 5.644], [2.691, 8.866, 8.205], [0.391, 0.531, 7.32], [4.168, 5.315, 11.972], [2.904, 5.476, 10.975], [0.072, 7.45, 7.619], [1.223, 1.496, 5.171], [10.127, 5.942, 9.742], [2.754, 0.663, 12.076], [8.544, 4.627, 5.139], [2.785, 8.575, 9.823], [0.797, 4.043, 5.163], [0.457, 1.498, 11.702], [3.434, 2.932, 5.455], [6.758, 9.709, 10.01], [5.918, 7.465, 6.933], [4.088, 4.281, 7.554], [10.306, 6.548, 5.161], [0.267, 6.625, 13.777], [8.363, 1.619, 7.505], [0.286, 5.98, 8.3], [9.647, 3.533, 10.462], [2.669, 10.062, 6.005], [5.04, 4.222, 12.888], [9.507, 0.617, 8.127], [7.537, 9.067, 8.76], [5.611, 6.534, 8.225], [2.092, 7.518, 5.992], [8.942, 9.605, 8.232], [4.738, 3.371, 6.358], [8.16, 1.781, 11.65], [9.776, 1.066, 9.626], [7.131, 2.637, 7.895], [1.788, 3.089, 7.417], [7.522, 5.256, 10.065], [5.706, 2.26, 7.128], [6.842, 6.506, 5.996], [0.373, 3.866, 13.663], [4.18, 9.198, 10.333], [9.575, 1.981, 10.912], [3.639, 6.805, 16.857], [9.321, 5.524, 12.088], [2.765, 6.995, 10.35], [1.552, 5.14, 11.856], [5.754, 9.309, 12.54], [1.546, 9.431, 10.506], [1.338, 10.468, 11.759], [9.061, 5.036, 10.545], [1.808, 2.898, 5.779], [3.081, 8.616, 6.639], [3.986, 2.983, 13.174], [1.962, 9.021, 23.857], [4.047, 2.858, 17.901], [5.462, 9.019, 23.852], [5.458, 7.96, 19.619], [0.246, 6.897, 19.771], [0.136, 0.251, 18.314], [3.713, 2.622, 23.419], [1.968, 8.073, 19.916], [3.744, 1.56, 19.699], [4.578, 0.696, 15.108], [7.12, 2.997, 18.208], [3.715, 4.091, 22.028], [7.214, 4.09, 22.037], [5.49, 4.103, 18.65], [1.971, 6.578, 23.801], [4.021, 5.693, 18.09], [0.212, 4.094, 22.04], [7.211, 2.617, 23.423], [2.007, 0.191, 20.158], [5.445, 0.25, 20.064], [8.961, 6.577, 23.808], [3.698, 6.939, 19.806], [0.18, 1.701, 19.714], [6.99, 5.507, 17.966], [8.983, 8.007, 20.07], [2.012, 5.574, 20.161], [1.966, 3.77, 23.848], [7.216, 1.365, 21.837], [3.016, 1.29, 16.138], [3.72, 6.62, 21.842], [0.204, 1.368, 21.842], [9.606, 1.264, 15.149], [5.465, 5.209, 22.325], [0.21, 9.34, 22.043], [7.215, 6.618, 21.846], [9.689, 8.809, 15.134], [3.71, 9.339, 22.036], [8.96, 3.769, 23.856], [8.84, 4.184, 18.437], [0.383, 10.373, 14.878], [3.713, 7.871, 23.429], [1.839, 9.553, 18.428], [0.212, 7.873, 23.436], [8.962, 5.21, 22.332], [8.965, 4.558, 16.299], [5.463, 1.326, 23.788], [7.212, 7.87, 23.433], [3.711, 1.365, 21.837], [7.594, 8.105, 17.963], [7.214, 9.337, 22.038], [5.463, 6.575, 23.802], [8.996, 9.468, 18.637], [0.21, 2.622, 23.427], [5.424, 2.763, 20.114], [5.463, 10.453, 22.319], [0.214, 6.62, 21.851], [8.96, 9.021, 23.861], [1.96, 10.457, 22.325], [5.459, 3.768, 23.849], [7.222, 6.881, 19.631], [0.175, 8.244, 18.08], [10.483, 5.619, 18.246], [8.785, 5.449, 20.115], [1.96, 1.33, 23.793], [8.96, 10.457, 22.326], [7.191, 1.541, 19.724], [1.965, 5.21, 22.326], [10.403, 2.939, 17.979], [8.958, 1.327, 23.8], [7.459, 0.253, 18.157], [5.471, 5.473, 20.2], [1.983, 2.637, 12.979], [3.499, 0.35, 18.015], [5.623, 4.803, 14.257], [10.28, 3.053, 15.716], [8.039, 6.85, 14.777], [8.931, 0.215, 20.248], [10.249, 6.751, 16.128], [1.98, 4.251, 18.021], [8.928, 2.741, 19.974], [2.252, 6.288, 16.272], [6.658, 5.781, 15.742], [8.801, 8.014, 13.213], [5.616, 9.4, 17.736], [5.042, 7.12, 16.14], [1.896, 3.002, 16.088], [0.441, 9.713, 12.878], [1.785, 10.101, 16.342], [4.659, 0.612, 13.057], [3.386, 8.113, 17.847], [1.98, 2.668, 19.745]]}, "structure_after_r2SCAN": {"cell_angstrom": [10.5, 10.5, 29.0], "elements": "O Si O Si O O Si Si O Si O Si O O O O Si O O O O Si Si O O O Si O O O O O Si O O O O Si O O O O Si O O Si Si Si O O O Si O O Si O O O O O O Si Si O O O O O Si Si Si Si O O O O O Hf O Hf O Hf O O O O Hf O O O Hf O O O Hf Hf O O O O O Hf O O O Hf O O O O O Hf Hf Hf Hf Hf Hf O O Hf O O O O Hf Hf O Hf O O Hf O Hf O O O O Hf Hf Hf O O O O In O O In O O Nd Nd O O In Nd Nd O O O O In O O", "tags": "11000111100000111010100001100110101010001001010000001100100111111111110012121112111122121221121111122122122212211212212221221212222211112212121111111111111111111111", "positions_angstrom": [[1.722, 1.096, 14.28], [6.637, 2.307, 11.113], [5.775, 4.204, 5.4], [0.482, 7.724, 6.044], [7.397, 4.171, 7.41], [2.891, 4.171, 9.918], [5.635, 8.93, 11.0], [0.174, 5.352, 12.829], [6.176, 3.664, 11.903], [7.151, 4.893, 5.963], [1.87, 5.605, 8.279], [2.647, 4.184, 8.289], [4.549, 8.046, 6.301], [10.038, 4.964, 7.275], [6.881, 2.554, 9.494], [5.96, 7.3, 10.808], [6.662, 6.562, 9.541], [0.224, 9.252, 5.499], [7.91, 7.538, 9.195], [6.677, 8.81, 7.414], [5.564, 1.195, 11.411], [1.114, 0.074, 5.952], [10.056, 5.0, 5.644], [2.691, 8.866, 8.205], [0.391, 0.531, 7.32], [4.084, 5.31, 11.948], [2.826, 5.487, 10.957], [0.072, 7.45, 7.619], [1.223, 1.496, 5.171], [10.094, 5.968, 9.72], [2.729, 0.547, 12.062], [8.544, 4.627, 5.139], [2.776, 8.578, 9.818], [0.797, 4.043, 5.163], [0.482, 1.548, 11.628], [3.434, 2.932, 5.455], [6.758, 9.694, 10.016], [5.918, 7.465, 6.933], [4.088, 4.281, 7.554], [10.306, 6.548, 5.161], [0.086, 6.666, 13.713], [8.363, 1.619, 7.505], [0.286, 5.98, 8.3], [9.641, 3.554, 10.365], [2.669, 10.062, 6.005], [4.918, 4.181, 12.836], [9.507, 0.617, 8.127], [7.537, 9.067, 8.76], [5.611, 6.534, 8.225], [2.092, 7.518, 5.992], [8.942, 9.605, 8.232], [4.738, 3.371, 6.358], [8.168, 1.866, 11.647], [9.745, 1.055, 9.63], [7.131, 2.637, 7.895], [1.788, 3.089, 7.417], [7.482, 5.23, 10.005], [5.706, 2.26, 7.128], [6.842, 6.506, 5.996], [0.222, 3.892, 13.551], [4.178, 9.176, 10.344], [9.574, 2.022, 10.882], [3.191, 6.772, 16.649], [9.211, 5.54, 12.018], [2.74, 7.0, 10.32], [1.457, 5.225, 11.818], [5.788, 9.275, 12.552], [1.515, 9.427, 10.439], [1.291, 10.455, 11.701], [9.019, 5.04, 10.485], [1.808, 2.898, 5.779], [3.081, 8.616, 6.639], [3.879, 2.921, 13.07], [1.503, 9.011, 23.637], [3.609, 2.798, 17.674], [5.003, 9.009, 23.633], [4.997, 7.927, 19.402], [-0.203, 6.881, 19.56], [-0.315, 0.215, 18.108], [3.254, 2.612, 23.199], [1.516, 8.053, 19.736], [3.31, 1.541, 19.516], [4.344, 0.576, 15.141], [6.691, 2.985, 17.993], [3.256, 4.081, 21.808], [6.755, 4.08, 21.817], [5.053, 4.068, 18.421], [1.512, 6.568, 23.582], [3.575, 5.636, 17.852], [-0.247, 4.084, 21.82], [6.752, 2.607, 23.204], [1.544, 0.184, 19.954], [5.013, 0.225, 19.86], [8.502, 6.567, 23.588], [3.237, 6.899, 19.591], [-0.26, 1.675, 19.497], [6.559, 5.491, 17.753], [8.528, 8.001, 19.843], [1.582, 5.546, 19.93], [1.507, 3.76, 23.629], [6.757, 1.355, 21.618], [2.739, 1.284, 16.069], [3.261, 6.609, 21.623], [-0.255, 1.358, 21.622], [9.336, 1.274, 14.871], [5.006, 5.198, 22.105], [-0.249, 9.33, 21.823], [6.756, 6.608, 21.626], [9.433, 8.825, 14.988], [3.252, 9.329, 21.816], [8.501, 3.758, 23.637], [8.423, 4.166, 18.222], [0.121, 10.381, 14.706], [3.254, 7.86, 23.21], [1.392, 9.524, 18.251], [-0.247, 7.863, 23.217], [8.503, 5.199, 22.113], [8.649, 4.578, 16.107], [5.004, 1.315, 23.569], [6.753, 7.86, 23.213], [3.252, 1.354, 21.617], [7.132, 8.068, 17.728], [6.755, 9.327, 21.819], [5.004, 6.565, 23.583], [8.529, 9.449, 18.403], [-0.248, 2.611, 23.207], [4.98, 2.75, 19.894], [5.004, 10.443, 22.1], [-0.245, 6.61, 21.631], [8.501, 9.01, 23.641], [1.502, 10.446, 22.106], [5.0, 3.757, 23.63], [6.771, 6.869, 19.421], [-0.266, 8.209, 17.863], [10.093, 5.582, 18.055], [8.339, 5.441, 19.886], [1.501, 1.319, 23.574], [8.501, 10.447, 22.107], [6.751, 1.519, 19.499], [1.506, 5.2, 22.107], [10.0, 2.917, 17.775], [8.499, 1.316, 23.58], [6.983, 0.228, 17.93], [5.021, 5.442, 19.972], [1.867, 2.65, 12.997], [3.13, 0.268, 17.89], [5.405, 4.719, 14.249], [9.932, 3.056, 15.532], [7.774, 6.837, 14.643], [8.466, 0.201, 20.017], [9.88, 6.731, 15.976], [1.544, 4.219, 17.849], [8.494, 2.729, 19.749], [1.807, 6.228, 16.072], [6.309, 5.918, 15.626], [8.616, 7.994, 13.088], [5.143, 9.366, 17.583], [4.592, 7.157, 15.942], [1.537, 2.961, 15.925], [0.253, 9.716, 12.708], [1.437, 10.115, 16.222], [4.586, 0.561, 13.087], [2.916, 8.057, 17.656], [1.551, 2.649, 19.521]]}, "notes_on_the_results": {"known_limit": "Where our DFT code holds a lanthanide's 4f shell in the core, it uses pslibrary's PAW files with an added f projector. That projector was set by agreement with VASP, so a repeat in VASP isn't wholly independent. "}, "run_times": ["melt and quench of 2 cells with the learned potential PET-MAD, 64 runs (164 atoms): 2,757 to 4,960 s each on 4 vCPUs (AMD EPYC, Intel Xeon).", "r²SCAN relaxation in our DFT code, 127 runs (164 atoms): 118 to 1,465 s each on 16 vCPUs (AMD EPYC, Intel Xeon).", "HSE06 single point in our DFT code, 4 runs (164 atoms): 840 to 1,235 s each on 16 vCPUs (Intel Xeon)."]}